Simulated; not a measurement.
{"material": "MgAl₂S₄ on PtTeSe", "family": "stacked monolayers of unlike semiconductors", "design": {"first": "PtTeSe", "second": "MgAl2S4"}, "what": "The band offsets of one monolayer on another. The barrier for an electron is the second sheet's conduction edge less the first's, and for a hole the first's valence edge less the second's. Where a sheet's two faces are of different elements, the one named last faces the other sheet. A polar sheet's free structure may be given either way up. No sheet's stability was tested. Structures are Cartesian, in Å.", "method": "Each free sheet is relaxed in r²SCAN+rVV10 within its structure type, after a rough relaxation in PBEsol. Its band edges against the vacuum are HSE06's, with r²SCAN's shift by spin–orbit coupling. A slightly strained common cell, relaxed in r²SCAN+rVV10, adds the dipole that joining makes. It stands for a twisted or incommensurate stack, on which the spacing and binding depend. The sheets' mixing of states and screening of each other are left out, as are excitons, and an alloy is one ordered cell. All is in VASP, without spin polarisation.", "check_against_measurements": {"summary": "No barrier for electrons was scored against a measurement in this family. Five between dichalcogenides of Mo, W or Pt were missed by 0.07 eV on average (Baranowski 2017, Li 2021, Catanzaro 2023, Zhao 2024, Zhang 2025). The one that was found for another sheet, from MoS₂ into BN, is converted from two measurements for holes that disagree (Xing 2020, Huberich 2026), and the calculation is 1.3 eV under their mean. The barrier for holes failed its check, mostly through doubtful measurements that it missed by up to 2.8 eV, as from WSe₂ into SnS₂ (Zribi 2019). It was 0.4 to 0.5 eV too small into BN from three dichalcogenides (Ulstrup 2019, Sushko 2020, Magorrian 2022), and 0.4 too large from MoSe₂ into PbI₂ (Xiao 2020). From WS₂ into GaS it is 0.97 eV, against 0.58 for stoichiometric GaS and 0.92 for a sulphur-poor film (Lu 2021). The least change below is a guess from those misses. No binding energy was checked.", "properties": {"barrier for electrons": {"bar": "unchecked", "least_change_taken_as_resolved": "0.6 eV"}}, "failed": {"barrier for holes": "an error in a change of 1.12 eV, against a bar of 0.35 and 1.07 for predicting no change, mostly through three doubtful measurements among nine"}}, "caution": "Some of these results are doubtful; see the notes after them.", "first": {"name": "PtTeSe", "formula": "PtTeSe", "structure_type": "octahedra, like CdI₂", "edges_against_the_facing_vacuum_eV": {"r2SCAN": {"valence": -5.848, "conduction": -4.722}, "HSE06": {"valence": -5.997, "conduction": -4.565}, "HSE06_with_spin_orbit_shift": {"valence": -5.727, "conduction": -4.596}}, "edges_in_this_cell's_zone": ["Γ", "0.82 Å⁻¹ from Γ"], "gap_eV": 1.131, "least_direct_gap_eV": 1.656, "vacuum_rise_from_far_to_facing_side_eV": 0.883, "before_relaxing": {"symbols": ["Se", "Pt", "Te"], "cell": [[3.6608, 0.0, 0.0], [-1.8304, 3.170346, 0.0], [0.0, 0.0, 17.188142]], "positions": [[-0.0, 2.113564, 7.0], [0.0, 0.0, 8.444454], [1.8304, 1.056782, 10.188142]]}, "relaxed": {"symbols": ["Se", "Pt", "Te"], "cell": [[3.832608, 0.0, 0.0], [-1.916304, 3.319136, 0.0], [0.0, 0.0, 16.727501]], "positions": [[-0.0, 2.212757, 7.0], [-0.0, 0.0, 8.309944], [1.916304, 1.106379, 9.727501]]}}, "second": {"name": "MgAl2S4", "formula": "MgAl2S4", "structure_type": "octahedra between two planes of tetrahedra", "edges_against_the_facing_vacuum_eV": {"r2SCAN": {"valence": -5.553, "conduction": -3.004}, "HSE06": {"valence": -5.929, "conduction": -2.881}, "HSE06_with_spin_orbit_shift": {"valence": -5.899, "conduction": -2.881}}, "edges_in_this_cell's_zone": ["Γ", "M"], "gap_eV": 3.018, "least_direct_gap_eV": 3.237, "vacuum_rise_from_far_to_facing_side_eV": -0.0, "before_relaxing": {"symbols": ["Mg", "S", "Al", "S", "Al", "S", "S"], "cell": [[3.715232, 0.0, 0.0], [-1.857616, 3.217485, 0.0], [0.0, 0.0, 23.038373]], "positions": [[0.0, 0.0, 11.519186], [-0.0, 2.14499, 10.138035], [-0.0, 2.14499, 7.967679], [1.857616, 1.072495, 12.900337], [1.857616, 1.072495, 15.070693], [0.0, 0.0, 7.0], [0.0, 0.0, 16.038372]]}, "relaxed": {"symbols": ["Mg", "S", "Al", "S", "Al", "S", "S"], "cell": [[3.6778, 0.0, 0.0], [-1.8389, 3.185068, 0.0], [0.0, 0.0, 22.991426]], "positions": [[0.0, 0.0, 11.495713], [-0.0, 2.123379, 10.111002], [-0.0, 2.123379, 7.956874], [1.8389, 1.061689, 12.880424], [1.8389, 1.061689, 15.034552], [0.0, 0.0, 7.0], [0.0, 0.0, 15.991426]]}}, "alignment": "type I, with both carriers lowest in PtTeSe", "barriers_from_first_into_second_eV": {"electron": 1.539, "hole": 0.347}, "stack": {"principal_strains": [[-0.02, -0.02], [0.0213, 0.0213]], "spacing_A": 3.487, "rigid_binding_meV_per_A2": 13.14, "rise_of_second_sheet_by_the_dipole_eV": -0.175, "before_relaxing": {"symbols": ["Se", "Pt", "Te", "Se", "Pt", "Te", "Se", "Pt", "Te", "Se", "Pt", "Te", "Se", "Pt", "Te", "Se", "Pt", "Te", "Se", "Pt", "Te", "Mg", "S", "Al", "S", "Al", "S", "S", "Mg", "S", "Al", "S", "Al", "S", "S", "Mg", "S", "Al", "S", "Al", "S", "S", "Mg", "S", "Al", "S", "Al", "S", "S", "Mg", "S", "Al", "S", "Al", "S", "S", "Mg", "S", "Al", "S", "Al", "S", "S", "Mg", "S", "Al", "S", "Al", "S", "S"], "cell": [[9.937446, 0.0, 0.0], [4.968723, 8.606081, 0.0], [0.0, 0.0, 29.057927]], "positions": [[9.937446, 5.737387, 9.727501], [8.517811, 7.376641, 8.417557], [7.807994, 5.327574, 7.0], [3.549088, 4.507947, 9.727501], [12.066899, 6.147201, 8.417557], [11.357082, 4.098133, 7.0], [7.098176, 3.278507, 9.727501], [5.678541, 4.91776, 8.417557], [4.968723, 2.868693, 7.0], [10.647264, 2.049067, 9.727501], [9.227629, 3.68832, 8.417557], [8.517811, 1.639253, 7.0], [4.258905, 0.819627, 9.727501], [2.83927, 2.45888, 8.417557], [2.129453, 0.409813, 7.0], [12.776717, 8.196268, 9.727501], [6.388358, 1.22944, 8.417557], [10.647264, 7.786454, 7.0], [6.388358, 6.966828, 9.727501], [0.0, 0.0, 8.417557], [4.258906, 6.557014, 7.0], [11.667082, 7.546641, 17.562214], [12.376899, 5.497573, 18.946925], [12.376899, 5.497573, 21.101053], [10.247446, 5.907388, 16.177503], [10.247446, 5.907388, 14.023375], [11.667082, 7.546641, 22.057927], [11.667082, 7.546641, 13.066501], [8.117994, 6.317201, 17.562214], [8.827811, 4.268133, 18.946925], [8.827811, 4.268133, 21.101053], [6.698358, 4.677947, 16.177503], [6.698358, 4.677947, 14.023375], [8.117994, 6.317201, 22.057927], [8.117994, 6.317201, 13.066501], [10.957264, 3.85832, 17.562214], [1.729635, 1.809253, 18.946925], [1.729635, 1.809253, 21.101053], [9.537629, 2.219067, 16.177503], [9.537629, 2.219067, 14.023375], [10.957264, 3.85832, 22.057927], [10.957264, 3.85832, 13.066501], [4.568906, 5.08776, 17.562214], [5.278723, 3.038693, 18.946925], [5.278723, 3.038693, 21.101053], [3.14927, 3.448507, 16.177503], [3.14927, 3.448507, 14.023375], [4.568906, 5.08776, 22.057927], [4.568906, 5.08776, 13.066501], [7.408176, 2.62888, 17.562214], [8.117994, 0.579813, 18.946925], [8.117994, 0.579813, 21.101053], [5.988541, 0.989627, 16.177503], [5.988541, 0.989627, 14.023375], [7.408176, 2.62888, 22.057927], [7.408176, 2.62888, 13.066501], [3.859088, 1.39944, 17.562214], [9.537629, 7.956454, 18.946925], [9.537629, 7.956454, 21.101053], [7.408176, 8.366268, 16.177503], [7.408176, 8.366268, 14.023375], [3.859088, 1.39944, 22.057927], [3.859088, 1.39944, 13.066501], [0.31, 0.17, 17.562214], [5.988541, 6.727014, 18.946925], [5.988541, 6.727014, 21.101053], [13.796534, 7.136828, 16.177503], [13.796534, 7.136828, 14.023375], [0.31, 0.17, 22.057927], [0.31, 0.17, 13.066501]]}, "relaxed": {"symbols": ["Se", "Pt", "Te", "Se", "Pt", "Te", "Se", "Pt", "Te", "Se", "Pt", "Te", "Se", "Pt", "Te", "Se", "Pt", "Te", "Se", "Pt", "Te", "Mg", "S", "Al", "S", "Al", "S", "S", "Mg", "S", "Al", "S", "Al", "S", "S", "Mg", "S", "Al", "S", "Al", "S", "S", "Mg", "S", "Al", "S", "Al", "S", "S", "Mg", "S", "Al", "S", "Al", "S", "S", "Mg", "S", "Al", "S", "Al", "S", "S", "Mg", "S", "Al", "S", "Al", "S", "S"], "cell": [[9.937446, 0.0, 0.0], [4.968723, 8.606081, 0.0], [0.0, 0.0, 29.204564]], "positions": [[9.937919, 5.740545, 9.829672], [8.516307, 7.372235, 8.472987], [7.8059, 5.323803, 7.007236], [3.542345, 4.503143, 9.815744], [12.065117, 6.149804, 8.477944], [11.357519, 4.101306, 7.012982], [7.089768, 3.289148, 9.806608], [5.672182, 4.92115, 8.467159], [4.96558, 2.869672, 7.004415], [10.647755, 2.042884, 9.821993], [9.229423, 3.690857, 8.477719], [8.524149, 1.645805, 7.003306], [4.263828, 0.810992, 9.805709], [2.838228, 2.455767, 8.470434], [2.132128, 0.404745, 7.0], [12.78869, 8.205521, 9.816162], [6.391216, 1.23197, 8.465908], [10.64556, 7.784819, 7.009114], [6.380345, 6.96852, 9.820991], [0.001579, 0.001964, 8.467324], [4.25123, 6.56229, 7.000659], [11.66466, 7.536327, 17.748643], [12.376345, 5.498871, 19.121614], [12.375372, 5.499619, 21.282048], [10.244105, 5.906309, 16.381994], [10.245777, 5.907279, 14.21908], [11.664846, 7.549959, 22.202456], [11.659312, 7.545957, 13.302217], [8.11682, 6.327211, 17.751646], [8.829916, 4.266375, 19.11646], [8.827336, 4.266539, 21.276043], [6.70044, 4.678281, 16.390023], [6.702232, 4.681439, 14.228671], [8.117283, 6.313529, 22.20306], [8.118959, 6.315555, 13.29474], [10.966447, 3.864825, 17.749139], [1.726226, 1.816112, 19.121926], [1.730415, 1.81181, 21.282057], [9.55287, 2.217054, 16.383246], [9.542951, 2.216332, 14.221094], [10.955684, 3.860801, 22.204564], [10.956624, 3.86213, 13.293586], [4.5596, 5.093153, 17.74894], [5.28422, 3.038662, 19.115627], [5.279493, 3.03871, 21.274821], [3.149768, 3.447733, 16.384299], [3.146235, 3.456736, 14.22223], [4.567202, 5.087285, 22.202998], [4.578033, 5.091759, 13.305471], [7.426696, 2.603598, 17.748684], [8.123059, 0.565542, 19.119654], [8.118059, 0.580734, 21.279651], [5.983612, 0.987619, 16.391017], [5.98704, 0.987185, 14.229679], [7.408521, 2.628493, 22.203377], [7.412282, 2.621358, 13.320299], [3.848208, 1.396245, 17.752493], [9.536687, 7.956721, 19.121176], [9.533593, 7.95572, 21.281043], [7.407197, 8.364621, 16.380761], [7.403503, 8.362896, 14.218121], [3.859263, 1.399197, 22.204252], [3.854599, 1.407119, 13.320263], [0.319205, 0.164595, 17.751887], [5.985711, 6.72872, 19.121298], [5.987493, 6.727819, 21.281473], [13.796117, 7.1388, 16.379831], [13.796794, 7.138916, 14.217139], [0.310906, 0.172051, 22.203618], [0.309115, 0.169424, 13.290503]]}}, "notes_on_the_results": {"warnings": ["One barrier is too near zero for this method to settle the type of alignment."]}, "run_times": ["r²SCAN+rVV10 relaxation of a free sheet in VASP, on 8×8 k-points (3 atoms): 278 s on 16 vCPUs (AMD EPYC).", "r²SCAN and HSE06 bands of a free sheet in VASP, on 12×12 k-points, 2 runs (3 to 7 atoms): 87 to 626 s each on 16 vCPUs (AMD EPYC, Intel Xeon).", "r²SCAN bands of a free sheet with spin–orbit coupling in VASP, on 24×24 k-points, 2 runs (3 to 7 atoms): 370 to 518 s each on 16 vCPUs (AMD EPYC).", "r²SCAN+rVV10 relaxation of a free sheet in VASP, on 9×9 k-points (7 atoms): 466 s on 16 vCPUs (AMD EPYC).", "r²SCAN+rVV10 search for the stack's spacing in VASP, on 3×3 k-points (70 atoms): 1,733 s on 16 vCPUs (AMD EPYC).", "r²SCAN+rVV10 relaxation of the stack in VASP, on 3×3 k-points, 2 runs (70 atoms): 2,411 to 3,120 s each on 16 vCPUs (AMD EPYC).", "r²SCAN+rVV10 energy and dipole of the stack in VASP, on 3×3 k-points (70 atoms): 934 s on 16 vCPUs (Intel Xeon).", "r²SCAN+rVV10 energy and dipole of the stack's lower sheet in VASP, on 3×3 k-points (21 atoms): 567 s on 16 vCPUs (Intel Xeon).", "r²SCAN+rVV10 energy and dipole of the stack's upper sheet in VASP, on 3×3 k-points (49 atoms): 770 s on 16 vCPUs (AMD EPYC)."]}